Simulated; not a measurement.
{"film": "amorphous In–Ga–Sn oxide (In:Ga:Sn = 1:1:1)", "defect": "one added H", "series": "Added H atoms in amorphous In–Ga–Sn oxide (In:Ga:Sn = 1:1:1), from site to site", "method": "Plane-wave PAW DFT in our DFT code, at the one k-point (¼, ¼, ¼) and at the film's own fixed lattice. r²SCAN found the structures, with the middle of a smooth cutoff at 330 eV in the searches and then at 540 eV. HSE06, DD-PBE0 and HISS are single points at those structures, at 510 eV. DD-PBE0 has 1/ε∞ = 0.269 of exact exchange, by the film's calculated ε∞, and HISS is a double range-separated hybrid. An even number of electrons was relaxed without spin, and then tested for a lower magnetic state in r²SCAN, but in the hybrids only at saddles with a narrow gap. \"HSE06, relaxed\" is no single point, but has each structure converged again in HSE06. At each charge DFT relaxed starting structures about the site, and for a full shell that stayed there a learned potential proposed more. The lowest form at the site was taken, which needn't be the lowest in the cell. Where hops were searched, it then settled, step by step, into any lower minimum that it reaches with its electrons kept, either over less than 0.2 eV or, if that minimum is no hop away, by a way no higher than its lowest hop. Values are for the settled form unless they say otherwise. H was searched throughout one sphere, of radius 3.5 Å about an O, so its forms lie at different places. At +1 it's a hydroxyl. At −1 it was searched as H⁻ on metal, and separately as a hydroxyl beside two electrons that metals trap within 4.2 Å of the H, and a level takes the lower of those in each method unless it says otherwise. That second search mostly began by drawing two metals together as the O between them made way, or by making room for a lone pair on any Sn, Sb or Ge. It had no learned potential, hops or settling, so how fast its form arises is unknown, and charge 0 wasn't started from it. A formation energy has the Fermi level at the conduction edge, counts O from ½O₂ and H from ½H₂ at rest, and has Kumagai and Oba's correction for a charge's images. A level (q/q′) is the Fermi level at which those charges tie. Levels are counted from the same method's conduction edge in the perfect cell, with its atoms at rest, so a negative one is in the gap and a positive one in the band. That edge is at Γ, from a 2×2×2 mesh. Electrons that spread over more than a quarter of the atoms are the band's, and give no value. Atoms' shares and charges, lengths and harmonic wavenumbers are r²SCAN's. A free energy adds the ideal gas and three modes for each atom that comes or goes, and no other change in the film's vibrations or edges. To see whether the glass itself had relaxed, each full shell's form was undone, with any missing O put back in the best of up to 25 holes. A form one hop away wasn't, and may include such a gain. It's the end of one of the lowest few hops, and others may end lower. A metal counts as bonded to O and to H within 2.65 and 2.45 Å for In, 2.35 and 2.2 Å for Ga and 2.6 and 2.35 Å for Sn. A bond to O is broken or made if it passes that by 0.15 Å on both sides. Coordinates are in Å from the O, the vacant site, the H or the middle of two H.", "film's_making": "The film is modelled by 6 cubic and periodic cells of 152 atoms, with no surface and no hydrogen of their own. They're fully oxidised (In at +3, Ga at +3, Sn at +4), so no cation dopes them, and they have no carriers. A learned potential cooled each from a melt, at 30 K/ps from 1,900 to 700 K, at no pressure. Its cations began mixed at random, and cells so small can't show whether they would separate. r²SCAN relaxed the cells to zero pressure, though a cube keeps a shear stress, mostly of 1 to 2 GPa, and aged them: it put a vacancy (neutral, and +2) or a proton at each O, or a hydride beside each metal atom, relaxed, undid that and relaxed again, and kept forms that were over 0.04 eV lower with no O–O or metal–metal bond. A wider search can still find lower ones. A sputtered or ALD film isn't made so, and its structure may differ.", "known_errors": "A random sample of defects was repeated, across some tens of amorphous oxides of In or Sn with various other cations. At the same structures, 34 r²SCAN levels differed in VASP by 0.03 eV, and 70 formation energies by 0.05 (root mean squares; 2 and 4% of the gap). From each method's conduction edge, 136 levels lay on average 0.53 eV higher in r²SCAN than in the RPA with G₀W₀'s edge, and 0.38 higher in HSE06 (20 and 14% of G₀W₀'s gap). DD-PBE0's and HISS's differed from the RPA's by 2 and 4% of it (root mean squares), though their gaps are 19 and 23% wider. None of those was a one-electron level, or that of a hydroxyl's own search. At 16 sites in ten oxides with other cations than In, Ga and Zn, about 50% more starts were added to r²SCAN's search for a hydroxyl at −1. Fourteen kept their energy within 0.05 eV. One came out 0.09 eV higher, and one 0.74 lower, which lowers its level by about a third of r²SCAN's gap. The following tests are of the same methods in amorphous In–Ga–Zn oxides. At 34 sites r²SCAN's search was repeated with twice the effort and another seed. Of their 60 forms, 49 kept their energy within 0.05 eV. Seven came out lower, by up to 0.4 eV (about 30% of r²SCAN's gap), and four higher, by up to 0.75. Forms in five compositions were relaxed again in cells eight times as large, in r²SCAN at the lower cutoff and with no new search. Some bare vacancies then gave their electrons to the band, and fell by 0.4 to 1.5 eV (30% of r²SCAN's gap or more), so the small cell can hold forms that a film wouldn't. They were all three neutral ones whose filled level lay within 0.3 eV of the conduction edge, three of 13 from there to 0.7, and seven of nine at +1 within 0.6, but none of 13 deeper forms. With electrons kept at the defect, 39 levels moved by 0.05 eV (root mean square; 4% of that gap), and 81 formation energies by 0.06, but 20 others, in which more than five atoms move over 0.5 Å, by 0.18 (15%). Those tests were made before the hydroxyl was searched at −1. With about twice the starts its energy stayed within 0.05 eV at 17 of 24 sites, fell at six, by up to 0.3 eV (about 25% of r²SCAN's gap), and rose at one, by 0.4. A site then also starts from the whole cell's other minima, which lowered about one in eight, by a median of 0.3 eV and up to 1.2. Others may be missed by as much. In cells eight times as large, 20 forms with two electrons trapped beside one H were relaxed again too. Five of the nine whose filled level lay over r²SCAN's conduction edge or within 0.3 eV of it gave them to the band, but none of 11 deeper ones. With their electrons kept, their levels moved by 0.05 eV (root mean square; 3% of r²SCAN's gap). With the hydroxyl, 13 r²SCAN levels differed in VASP by 0.02 eV (2% of the gap), and 11 lay on average 0.57 eV over the RPA's, HSE06's 0.36 over, DD-PBE0's 0.04 under and HISS's 0.06 over (19, 12, 1 and 2% of G₀W₀'s gap). The correction for images puts its whole charge at the H, which by a model of two point charges lowers its level by about 0.02 eV.", "lab_check": "Nothing that this method gives for defects in this film has been checked against measurements. Against six measured amorphous oxides with Sn or Mg, HSE06's gaps were on average 31% too narrow, and HISS's and DD-PBE0's 12 and 15% off (root mean squares). What follows is of the same method in oxides of In, Ga and Zn alone. We found no measured thermodynamic level or formation energy of this defect in an amorphous film, so those and their trends with composition are unchecked. r²SCAN and HSE06 make H a shallow donor in crystalline ZnO, In₂O₃ and β-Ga₂O₃, as H or muonium is observed to be, while DD-PBE0 and HISS put its (+1/−1) level 0.3 eV under β-Ga₂O₃'s conduction edge. In dense amorphous InGaZnO₄ each method makes the lowest H⁺ stabler than the lowest H⁻ up to the conduction edge, in all eight cells, and in HSE06 no neutral atom was stable at any of 58 sites, as measured carriers and muons imply. A hydroxyl beside two trapped electrons, which was searched after that check, is stabler than the cell's lowest H⁺ at the edge in one of them in DD-PBE0 and HISS, and in none in r²SCAN or HSE06. With no bar set, H⁻'s filled level there (at the 50 or so sites where it stood out from the valence band) was on average 27% shallower in HSE06 than a measured state that grows with H but may be OH's, and 3 to 6% deeper in HISS and DD-PBE0. Five of hydrogen's harmonic wavenumbers in crystalline ZnO and In₂O₃ were 5.3% from measured ones in r²SCAN (root mean square, with the stretches' anharmonicity taken out), which just misses our bar of 5%. HSE06's gap of amorphous InGaZnO₄ is 21% under measured ones, and DD-PBE0's and HISS's are 8 to 9% over.", "cell": {"atoms": "In19 Ga19 Sn19 O95", "side_Å": 12.5, "film's_density_g/cm³": 6.24}, "site": "cell 6, site 97, an O that was chosen at random, apart from its cell's others", "cell's_gap_eV": {"r²SCAN": 1.44, "HSE06": 2.46, "DD-PBE0": 3.33, "HISS": 3.42, "HSE06, relaxed": 2.52}, "calculated_static_permittivity_in_the_correction": 13.7, "charges": [{"charge": "+1", "starting_structures": "59, of which 8 went to another place or bonding", "hydrogen_is": "a hydroxyl", "hydrogen": [{"nearest_O_Å": 0.973, "next_O_Å": 2.1, "between_those_O_Å": 3.06, "nearest_O's_metals": "Sn at 2.03 Å (6 O), In at 2.19 Å (6 O)", "Bader_charge_e": 0.61}], "from_the_chosen_site_Å": 2.23, "film's_change": {"furthest_move": "O by 1.28 Å", "move_over_0.5_Å": "4 O and 2 Ga", "bonds_broken": "3 In–O, 1 Ga–O and 1 Sn–O", "bonds_made": "1 In–O, 2 Ga–O and 1 Sn–O"}, "atoms_within_3.5_Å_xyz": "H 0.00 0.00 0.00; O 0.85 -0.47 0.02; O -1.92 0.80 0.24; Sn 0.95 -1.73 1.61; O 0.34 1.02 -2.34; O -0.99 -1.28 2.16; In 1.72 -0.97 -1.92; In -1.80 1.12 -1.92; Sn -2.68 -0.77 1.26; O 0.10 -2.32 -2.19; O -2.46 -2.03 -0.35; O 0.08 2.50 2.19; O -0.96 3.05 -1.08; In -1.76 2.78 0.94", "H's_wavenumbers_cm⁻¹": [3588, 1046, 585], "formation_energy_eV": {"r²SCAN": -1.23, "HSE06": -1.01, "DD-PBE0": -0.61, "HISS": -0.53, "HSE06, relaxed": -0.99}, "of_which_the_images'_correction_in_r²SCAN_eV": 0.1}, {"charge": "0", "searched_without": "any start from the hydroxyl beside trapped electrons, which with one electron may be a form too, and the lowest", "starting_structures": "2, of which 2 gave electrons to the conduction band", "no_form": "r²SCAN found none here, and the hybrids weren't tried."}, {"charge": "−1", "searched_as": "H⁻ on metal", "starting_structures": "45, of which 7 went to another place or bonding and 11 gave electrons to the conduction band", "hydrogen_is": "H on metal", "hydrogen": [{"nearest_O_Å": 2.242, "its_metals": "Sn at 1.79 Å (5 O), In at 1.81 Å (5 O)", "Bader_charge_e": -0.4}], "from_the_chosen_site_Å": 2.81, "film's_change": {"furthest_move": "O by 1.13 Å", "move_over_0.5_Å": "10 O, 2 Ga, 1 Sn and 1 In", "bonds_broken": "4 In–O, 2 Ga–O and 2 Sn–O", "bonds_made": "4 In–O, 3 Ga–O and 3 Sn–O"}, "atoms_within_3.5_Å_xyz": "H 0.00 0.00 0.00; Sn 1.28 0.12 1.24; In -0.23 -0.56 -1.70; O -1.71 1.35 0.55; O 0.31 -1.69 1.82; O 0.02 1.73 -1.82; O 2.00 1.75 0.28; O 2.36 -1.30 0.06; O -0.20 -2.62 -0.89; O -2.38 -0.70 -1.29; O 0.01 0.66 2.75; Ga -1.26 -0.97 2.61; Sn -1.39 2.79 -0.73; O 1.75 0.17 -2.71; Sn 1.21 -3.01 0.56", "H's_wavenumbers_cm⁻¹": [1914, 864, 737], "highest_filled_Kohn–Sham_level_with_over_8%_on_H,_where_near_or_over_the_valence_edge_eV": {"HSE06": -1.68, "DD-PBE0": -2.55, "HISS": -2.55, "HSE06, relaxed": -1.82}, "formation_energy_eV": {"r²SCAN": 1.62, "HSE06": 1.39, "DD-PBE0": 1.01, "HISS": 0.99, "HSE06, relaxed": 1.34}, "of_which_the_images'_correction_in_r²SCAN_eV": 0.1, "a_lower_form_one_hop_away": {"hop": "from H on metal to a hydroxyl", "barrier_in_r²SCAN_eV": 0.69, "formation_energy_eV": {"r²SCAN": 1.47, "HSE06": 1.2, "DD-PBE0": 0.86, "HISS": 1.05, "HSE06, relaxed": 1.12}}}, {"charge": "−1", "searched_as": "a hydroxyl beside two trapped electrons", "starting_structures": "131, of which 84 gave electrons to the conduction band, 11 trapped their charge elsewhere in the film and 11 went to another place or bonding", "hydrogen_is": "a hydroxyl", "hydrogen": [{"nearest_O_Å": 1.028, "next_O_Å": 1.5, "between_those_O_Å": 2.52, "nearest_O's_metals": "Sn at 2.18 Å (4 O), In at 2.18 Å (5 O), In at 2.30 Å (6 O)", "Bader_charge_e": 0.62}], "trapped_electrons": {"of_the_highest_filled_level": "Sn with 4 O has 27% (and gains 0.96 e)"}, "from_the_chosen_site_Å": 2.89, "film's_change": {"furthest_move": "O by 1.40 Å", "move_over_0.5_Å": "2 O", "bonds_broken": "2 Sn–O", "bonds_made": "1 Sn–O"}, "atoms_within_3.5_Å_xyz": "H 0.00 0.00 0.00; O 0.42 0.94 -0.02; O -0.68 -1.34 0.03; Sn 2.14 0.50 1.24; In -2.57 -0.32 -0.48; In -0.87 1.97 1.58; In 1.32 1.27 -1.98; O 0.49 0.77 2.58; O -2.16 0.08 1.72; Sn -0.06 -2.17 -1.76; O 0.94 -0.66 -2.67; O -1.83 1.18 -1.99; In -1.32 -2.03 1.95; O 1.62 -2.78 -0.73; O 2.96 1.38 -0.69; O -2.07 -1.47 -2.24", "H's_wavenumbers_cm⁻¹": [2491, 1229, 1204], "trapped_electrons'_Kohn–Sham_level_eV": {"r²SCAN": -0.39, "HSE06": -1.01, "DD-PBE0": -1.82, "HISS": -1.62, "HSE06, relaxed": -1.03}, "formation_energy_eV": {"r²SCAN": 0.46, "HSE06": 0.29, "DD-PBE0": -0.07, "HISS": 0.06, "HSE06, relaxed": 0.24}, "of_which_the_images'_correction_in_r²SCAN_eV": 0.05, "to_add_for_a_free_energy_eV": {"for its H, against 0.05 bar of H₂": {"100 °C": 0.42}}, "relaxed_at_+1,_in_r²SCAN_at_the_lower_cutoff": {"over_the_form_given_at_+1_eV": 0.25, "film's_furthest_atom_from_its_first_place_Å": 0.23}}], "level_(+1/−1)_from_the_conduction_edge_eV": {"r²SCAN": 0.85, "HSE06": 0.65, "DD-PBE0": 0.27, "HISS": 0.29, "HSE06, relaxed": 0.62}, "that_level_with_each_form_at_−1_eV": {"searched as H⁻ on metal": {"r²SCAN": 1.43, "HSE06": 1.2, "DD-PBE0": 0.81, "HISS": 0.76, "HSE06, relaxed": 1.16}, "searched as a hydroxyl beside two trapped electrons": {"r²SCAN": 0.85, "HSE06": 0.65, "DD-PBE0": 0.27, "HISS": 0.29, "HSE06, relaxed": 0.62}}, "that_level_with_the_lower_forms_one_hop_away_eV": {"r²SCAN": 0.85, "HSE06": 0.65, "DD-PBE0": 0.27, "HISS": 0.29, "HSE06, relaxed": 0.62}, "stable_charge_at_the_conduction_edge,_before_any_hop": {"r²SCAN": "+1", "HSE06": "+1", "DD-PBE0": "+1", "HISS": "+1", "HSE06, relaxed": "+1"}, "those_methods_agree_on_it": true, "notes": ["At charge +1, the film doesn't go back once the defect is undone, but in r²SCAN stays 0.38 eV over where it began.", "In the second form at −1, a start whose charge was trapped further off, and so doesn't count as this defect's, lay 0.2 eV lower in the search."], "note_on_the_runs": "A run of rough relaxations has up to four, with the time of all and the steps of the longest.", "run_times": ["rough r²SCAN relaxations of a search, in our DFT code, 70 runs (152 to 153 atoms): 86 to 2,531 s each on 4 vCPUs (AMD EPYC, AMD EPYC 9755, Intel Xeon).", "relaxations with a learned potential, and not DFT, 2 runs (153 atoms): 4 to 7 s each on one shared H100.", "r²SCAN relaxation and single point, in our DFT code, 6 runs (152 to 153 atoms): 122 to 374 s each on 8 vCPUs (AMD EPYC, Intel Xeon).", "single points in HSE06, DD-PBE0, HISS, with the search for lower states, in our DFT code, 4 runs (152 to 153 atoms): 35 to 63 s each on one H100.", "HSE06 relaxation and single point, in our DFT code, 4 runs (152 to 153 atoms): 21 to 26 s each on one H100.", "r²SCAN force constants by finite differences, in our DFT code, 3 runs (153 atoms): 241 to 364 s each on 8 vCPUs (AMD EPYC, AMD EPYC 9755, Intel Xeon).", "the molecule H₂ in each method, in our DFT code (2 atoms): 237 s on 8 vCPUs (Intel Xeon).", "single points in r²SCAN, HSE06, DD-PBE0, HISS, with the search for lower states, in our DFT code (152 atoms): 102 s on one H100.", "single points in HSE06, with the search for lower states, in our DFT code (152 atoms): 36 s on one H100."]}